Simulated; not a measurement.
{"formula": "Ag6IrCl12", "space_group": "R-3", "property": "Bader charges", "method": {"name": "r²SCAN+rVV10, with Bader's analysis of the density", "program": "our DFT code", "known_error": "In our tests on over 100 crystals, our DFT code's and VASP's mean charges of an element differed by 0.01 e in the median, and by about 0.3 e at most, in perchlorates, where our DFT code's match a calculation with all the electrons."}, "notes": ["Sites are numbered by element in the order of the structure's list, and are given only where an element's atoms differ by 0.05 e or more.", "A Bader charge is not an oxidation state: in a salt it's usually smaller, and in an alloy it also counts how the atoms share the space.", "Our own script averages the atoms' charges, and gives any maximum of the density on a bond between two like atoms of a non-metal or metalloid to those atoms.", "Electrons between the atoms, as in an electride, count as an atom's unless the density has a maximum there.", "The values leave out spin–orbit coupling."], "caution": "The crystal's structure or ground state is in some doubt; see the notes after the results.", "structure": {"cell": {"a": 11.165, "c": 11.838}, "sites": [["Ag", "18f", 0.0311, 0.2654, 0.6445], ["Ir", "3a", 0, 0, 0], ["Cl", "18f", 0.0143, 0.2, 0.382], ["Cl", "18f", 0.034, 0.1852, 0.8882]], "relaxed_in": "r²SCAN+rVV10", "starting_structure": "a calculated one from the Alexandria database"}, "values": {"mean_charges_e": {"Ag": 0.73, "Ir": 1.17, "Cl": -0.46}, "charges_of_unlike_sites_e": {"Cl1": -0.49, "Cl2": -0.44}, "mean_basin_volumes_Å3": {"Ag": 18.6, "Ir": 14.2, "Cl": 25.0}}, "ground_state": {"method": "r²SCAN+rVV10", "program": "our DFT code", "energy_above_hull_meV_per_atom": 5, "magnetic_order": "none"}, "notes_on_the_results": {"notes": ["The remaining notes are on the crystal's structure and ground state.", "The crystal's relaxation moved far from the starting structure.", "In our runs, under 1% of the halogen-rich crystals that began from a measured structure were metals without moments. So the real crystal may distort, split its valences or take moments, and have a gap, though HSE06 seldom opened one in such a metal's own structure."]}, "run_times": {"this_property": ["Our DFT code, r²SCAN+rVV10 single point with Bader charges (19 atoms, 250 k-points): 26 s on 16 vCPUs (Intel Xeon)."]}}